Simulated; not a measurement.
{"formula": "NiCo2MnTe6", "space_group": "R3", "property": "orbital make-up of the electronic states", "method": {"name": "r²SCAN, with Löwdin's projections of the states", "program": "our DFT code", "known_error": "In our tests on 61 crystals, our DFT code and VASP agreed within 0.05 eV on a centre and 1 point on a share nine times in ten, but another choice of orbitals often changes a share by 10 to 60% of itself, and typically moves a centre by 0.1 eV, or by 0.3 for an early metal's d and 0.7 for a metal's p."}, "notes": ["Our DFT code projects the states on free atoms' orbitals, made orthogonal by Löwdin's method, and our own script averages over energy, so counts and shares are approximate.", "A shell's centre is the mean energy of the middle 80% of its filled states, over all its element's atoms, and its marks are the means around their 10% and 90% points. Its count includes its share of the bonds, so a formally empty shell has one too.", "Energies are from the Fermi level, and states are counted down to −12 eV, or −17 for Te 5s and Te 5p. A shell may have gaps between its marks, so its centre is a mean and needn't be a level. Weight in a distant band can pull a mark far out, and the centre too.", "Densities of states are of both spins, and are converged to about 5%, except beside narrow peaks and in dips. Those at the Fermi level are averaged over about 0.1 eV, so beside a steep edge they take in its tail.", "The rest of the states lies in shells that aren't named, such as most elements' outer s, or in no orbital, as between the atoms. Most metals' empty p shells aren't projected on, so their neighbours' counts and shares take in part of that weight.", "These states are calculated without spin–orbit coupling, which would split Te 5p.", "The remaining notes are on the crystal's structure and ground state.", "r²SCAN can give a metal moments that are too large, or that the real one lacks, and can choose the wrong order."], "values": {"filled_shells": {"Ni 3d": {"electrons_per_atom": 8.8, "centre_eV": -2.49, "lower_mark_eV": -4.0, "upper_mark_eV": -1.3}, "Co 3d": {"electrons_per_atom": 7.9, "centre_eV": -1.8, "lower_mark_eV": -3.7, "upper_mark_eV": -0.7}, "Mn 3d": {"electrons_per_atom": 5.5, "centre_eV": -3.44, "lower_mark_eV": -4.8, "upper_mark_eV": -1.5}, "Te 5s": {"electrons_per_atom": 1.9, "centre_eV": -11.77, "lower_mark_eV": -13.0, "upper_mark_eV": -8.1}, "Te 5p": {"electrons_per_atom": 4.3, "centre_eV": -3.52, "lower_mark_eV": -5.9, "upper_mark_eV": -0.9}}, "states_at_the_fermi_level_per_eV_per_atom": 0.37, "mean_states_per_eV_per_atom_in_ranges_from_the_fermi_level": {"−1.5 to 0 eV": 0.89, "−0.3 to 0 eV": 0.52, "0 to 0.3 eV": 0.37, "0 to 1.5 eV": 0.62}, "shares_at_the_fermi_level_percent": {"Te 5p": 58, "Co 3d": 21, "Ni 3d": 7, "Mn 3d": 6, "Te 5s": 3, "the rest": 5}, "states_at_the_fermi_level_per_eV_per_atom_of_its_element": {"Ni 3d": 0.28, "Co 3d": 0.39, "Mn 3d": 0.22, "Te 5s": 0.017, "Te 5p": 0.36}}, "structure": {"cell": {"a": 6.752, "c": 16.971}, "sites": [["Ni", "3a", 0, 0, 0], ["Co", "3a", 0, 0, 0.1918], ["Co", "3a", 0, 0, 0.6856], ["Mn", "3a", 0, 0, 0.5015], ["Te", "9b", 0.0103, 0.3417, 0.2635], ["Te", "9b", 0.0308, 0.6812, 0.7604]], "relaxed_in": "r²SCAN", "starting_structure": "a calculated one from the Alexandria database"}, "ground_state": {"method": "r²SCAN", "program": "our DFT code", "energy_above_hull_meV_per_atom": 110, "magnetic_order": "ferromagnetic"}, "notes_on_the_results": {"notes": ["Within 1.5 eV of the Fermi level the density of states, per eV and atom and averaged over about 0.1 eV, is highest (1.48) at −1.20 eV. Within 1.5 eV of the Fermi level it is lowest (0.36) at +0.15 eV."]}, "run_times": {"this_property": ["Our DFT code, r²SCAN single point with density of states (10 atoms, 7×7×7 k-mesh, 12×12×12 k-mesh for the density of states, spin-polarised): 4.0 min on 16 vCPUs (Intel Xeon)."]}}